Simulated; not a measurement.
{"material": "TiRh₃ on 6H-SiC(000-1)", "family": "contacts to silicon carbide", "design": {"semiconductor": "6H-SiC", "face": "(000-1)", "contact": "TiRh3"}, "name": "TiRh₃ on 6H-SiC(000-1)", "semiconductor": "6H-SiC", "semiconductor_face": "(000-1)", "contact": "TiRh3", "contact_structure": "relaxed from COD 1537861", "contact_space_group": "Pm-3m", "spin": "none, so any magnetic order is left out", "terminating_element": null, "segregated_element": null, "method": "Periodic cells of alternating semiconductor and contact, each with two interfaces and its own orientation of the contact, which takes the strain. The learned potential PET-MAD chose each cell's endings and arrangement. Our DFT code then relaxed all but the semiconductor's middle in r²SCAN (PAW, 480 eV). A barrier joins r²SCAN's Fermi level to the bulk's HSE06 band edges through the electrostatic potential in that middle, with spin–orbit coupling in the valence edge. It is the named face's, and the interface energy is the mean of that face's and the opposite one's. The interface energy is against the bulk semiconductor and the strained contact, whose strain energy is the learned potential's, at the chemical potentials given, which are in the middle of any range that is left free, and against the pure element for any added atoms. That with no reservoir has each cell at the potentials that favour it least, of those that the two crystals allow. A relaxation has settled once its forces are under 0.12 eV/Å and the next step promises under 0.03 eV, or once they are under 0.35 eV/Å and two steps have gained under 0.03 eV.", "check_against_measurements": {"summary": "This method failed its comparison with measurements on such contacts. Against 8 published barriers of cleanly laid or reacted contacts on bare 6H-SiC, it was 0.39 eV off (root mean square), and 0.18 eV too high on average. Seven more, on oxygen-covered 3C-SiC, were 0.71 eV too low. Over all 15, the difference between two contacts was 0.51 eV off, which is worse than the 0.41 eV of predicting none, and had the right sign in only 12 of 23 pairs that differ by 0.2 eV or more. Most compounds, and interface energies, are unchecked. The calculated gaps are 0.11 to 0.14 eV under the measured ones in Hara's thesis (Kyoto University). So these values are this method's, and aren't known to be a real contact's.", "properties": {}}, "notes": ["with one cell, the barrier is that of the arrangement found, and another search could give a different one", "on this polar face the barrier is rough, as the potential's slope in the semiconductor's middle is followed in a straight line to the face", "every interface is clean and at 0 K; the search lets the outer 3 to 4 Å of each crystal mix, which for a reactive metal can take up most or all of the contact, as that may be only 11 Å thick", "the search is short and can miss the lowest arrangement, and the barriers have no image lowering or band bending", "the k-mesh is shifted to leave out the zone's centre, so states at a band's very edge aren't sampled; a negative barrier means that the Fermi level lies in the band, and its size is rough", "VASP supplied the band edges' small steps from the k-mesh to the true extrema, and the spin–orbit shift", "the search could add or remove outer atoms, so the element that meets the contact needn't be the one that usually ends this face"], "electron_barrier_eV": 2.34, "hole_barrier_eV": 0.57, "hse06_band_gap_eV": 2.91, "interface_energy_J_per_m2": 0.74, "interface_energy_with_no_reservoir_J_per_m2": 1.24, "values_are": "means over the cells", "cells_without_a_result": 0, "barrier_standard_error_eV": 0.27, "barrier_standard_error_is": "from the 0.27 eV by which such a contact's cells usually scatter", "chemical_potentials_against_the_elements_eV": {"Si": -0.36, "C": -0.36, "Ti": -1.35, "Rh": -0.45}, "cells": [{"contact_face": "(111)", "contact_strains_percent": [-1.4, -1.4], "area_angstrom2": 24.6, "formula": "C24Rh17Si27Ti6", "electron_barrier_eV": 2.34, "hole_barrier_eV": 0.57, "interface_energy_J_per_m2": 0.74, "rough_electron_barrier_at_the_opposite_face_eV": 1.04, "k_mesh": [6, 6, 1], "largest_force_eV_per_angstrom": 0.112, "relaxation_settled": true, "thickest_mixed_layer_angstrom": 0.3, "contact_atoms": 23, "contact_atoms_over_3.6_angstrom_from_the_semiconductors": 12, "structure_from_the_learned_potential": {"lattice_angstrom": [[4.615, 2.664, 0.0], [-4.615, 2.664, 0.0], [-1.758, -0.516, 35.233]], "species": ["Ti", "Rh", "Rh", "Rh", "Si", "Rh", "Rh", "Ti", "Si", "Si", "Si", "C", "C", "C", "Si", "Si", "Si", "C", "C", "C", "Si", "Si", "Si", "C", "C", "C", "Si", "Si", "Si", "C", "C", "C", "Si", "Si", "Si", "C", "C", "C", "Si", "Si", "Si", "C", "C", "C", "Si", "Si", "Si", "C", "C", "C", "Si", "Si", "Si", "C", "C", "C", "Si", "Si", "Rh", "Rh", "Rh", "Ti", "Rh", "Rh", "Rh", "Ti", "Ti", "Rh", "Rh", "Rh", "Ti", "Rh", "Rh", "Rh"], "cartesian_positions_angstrom": [[0.224, 3.116, -15.006], [-2.059, 1.819, -14.969], [0.259, 0.46, -14.809], [2.532, 1.816, -14.732], [-0.708, 4.775, -12.77], [-0.659, 1.989, -12.701], [1.494, 3.606, -12.687], [-2.989, 3.529, -12.539], [-0.061, 1.84, -10.432], [1.537, 4.347, -10.42], [-1.483, 4.475, -10.384], [-3.081, 3.548, -9.905], [3.082, 3.556, -9.71], [-0.004, 3.562, -9.694], [-3.077, 3.554, -7.926], [3.08, 3.554, -7.849], [-0.001, 3.557, -7.841], [1.539, 2.652, -7.253], [-1.552, 2.672, -7.252], [-4.601, 2.675, -7.248], [-1.545, 2.67, -5.354], [0.008, 0.006, -5.351], [1.54, 2.656, -5.354], [1.539, 0.888, -4.713], [-1.539, 0.889, -4.726], [0.001, 3.553, -4.727], [1.538, 0.888, -2.831], [-1.538, 0.888, -2.831], [0.0, 3.553, -2.831], [0.0, 1.776, -2.204], [1.538, 4.441, -2.204], [-1.538, 4.441, -2.204], [0.0, 1.776, -0.317], [1.538, 4.441, -0.317], [-1.538, 4.441, -0.317], [-1.538, 2.664, 0.307], [0.0, 0.0, 0.307], [1.538, 2.664, 0.307], [-1.538, 2.664, 2.2], [0.0, 0.0, 2.2], [1.538, 2.664, 2.2], [0.0, 1.776, 2.831], [1.538, 4.441, 2.831], [-1.538, 4.441, 2.831], [0.001, 1.775, 4.726], [1.538, 4.437, 4.726], [-1.54, 4.44, 4.726], [1.538, 0.881, 5.346], [-1.535, 0.888, 5.346], [-0.004, 3.552, 5.346], [1.54, 0.942, 7.256], [3.025, 3.523, 7.258], [0.048, 3.519, 7.257], [1.538, 2.661, 7.854], [-0.001, -0.003, 7.835], [-1.539, 2.662, 7.843], [0.003, 0.001, 9.663], [-1.536, 2.666, 9.68], [-0.758, 1.321, 11.365], [-3.089, 2.666, 11.368], [-0.758, 4.011, 11.37], [1.544, 2.666, 11.474], [3.07, 2.671, 13.627], [0.778, 3.993, 13.636], [0.776, 1.344, 13.625], [-1.536, 2.671, 13.741], [0.004, -0.0, 15.869], [0.007, 2.664, 15.888], [-2.304, 1.332, 15.889], [2.308, 1.339, 15.875], [1.541, 2.679, 18.126], [-3.08, 2.683, 18.105], [-0.772, 4.011, 18.085], [-0.755, 1.331, 18.128]]}, "structure_relaxed_in_r2scan": {"lattice_angstrom": [[4.615, 2.664, 0.0], [-4.615, 2.664, 0.0], [-1.692, -0.557, 35.178]], "species": ["Ti", "Rh", "Rh", "Rh", "Si", "Rh", "Rh", "Ti", "Si", "Si", "Si", "C", "C", "C", "Si", "Si", "Si", "C", "C", "C", "Si", "Si", "Si", "C", "C", "C", "Si", "Si", "Si", "C", "C", "C", "Si", "Si", "Si", "C", "C", "C", "Si", "Si", "Si", "C", "C", "C", "Si", "Si", "Si", "C", "C", "C", "Si", "Si", "Si", "C", "C", "C", "Si", "Si", "Rh", "Rh", "Rh", "Ti", "Rh", "Rh", "Rh", "Ti", "Ti", "Rh", "Rh", "Rh", "Ti", "Rh", "Rh", "Rh"], "cartesian_positions_angstrom": [[0.154, 3.175, -15.009], [-2.119, 1.873, -14.937], [0.192, 0.527, -14.792], [2.46, 1.877, -14.719], [-0.723, 4.761, -12.779], [-0.713, 1.986, -12.684], [1.477, 3.556, -12.694], [-3.012, 3.519, -12.485], [-0.041, 1.828, -10.423], [1.572, 4.342, -10.426], [-1.462, 4.458, -10.378], [-3.062, 3.538, -9.912], [3.108, 3.538, -9.711], [0.022, 3.555, -9.701], [-3.065, 3.544, -7.916], [3.092, 3.545, -7.849], [0.013, 3.549, -7.845], [1.55, 2.645, -7.256], [-1.538, 2.664, -7.256], [-4.591, 2.666, -7.251], [-1.539, 2.664, -5.353], [0.014, 0.001, -5.35], [1.546, 2.652, -5.352], [1.545, 0.885, -4.718], [-1.532, 0.885, -4.731], [0.006, 3.549, -4.732], [1.538, 0.888, -2.831], [-1.538, 0.888, -2.831], [0.0, 3.553, -2.831], [0.0, 1.776, -2.204], [1.538, 4.441, -2.204], [-1.538, 4.441, -2.204], [0.0, 1.776, -0.317], [1.538, 4.441, -0.317], [-1.538, 4.441, -0.317], [-1.538, 2.664, 0.307], [0.0, 0.0, 0.307], [1.538, 2.664, 0.307], [-1.538, 2.664, 2.2], [0.0, 0.0, 2.2], [1.538, 2.664, 2.2], [0.0, 1.776, 2.831], [1.538, 4.441, 2.831], [-1.538, 4.441, 2.831], [0.002, 1.778, 4.727], [1.538, 4.44, 4.727], [-1.54, 4.443, 4.726], [1.539, 0.884, 5.349], [-1.534, 0.892, 5.35], [-0.004, 3.556, 5.35], [1.541, 0.942, 7.249], [3.032, 3.532, 7.25], [0.043, 3.526, 7.251], [1.539, 2.667, 7.857], [0.001, 0.002, 7.834], [-1.539, 2.667, 7.849], [0.008, 0.01, 9.646], [-1.538, 2.666, 9.673], [-0.766, 1.326, 11.374], [-3.087, 2.67, 11.38], [-0.767, 4.014, 11.37], [1.534, 2.67, 11.365], [3.069, 2.677, 13.622], [0.775, 4.0, 13.626], [0.772, 1.351, 13.618], [-1.538, 2.676, 13.715], [0.001, 0.003, 15.833], [0.002, 2.671, 15.867], [-2.308, 1.332, 15.865], [2.3, 1.338, 15.859], [1.537, 2.675, 18.096], [-3.081, 2.677, 18.078], [-0.773, 4.016, 18.065], [-0.756, 1.331, 18.095]]}}], "notes_on_the_results": {"notes": ["the search could add or remove atoms at the chemical potentials given, as if from a reservoir, and the interface energy includes what that gained; had the two crystals been their only source, with pure elements left over, the same cells would give 1.24 J/m², or less if those elements reacted in turn"]}, "run_times": ["structure search with the learned potential PET-MAD, 2 runs (74 to 132 atoms): 485 to 1,196 s each on 16 vCPUs (AMD EPYC).", "r²SCAN relaxation in our DFT code (74 atoms): 71 s on 16 vCPUs (AMD EPYC).", "r²SCAN single point in our DFT code (74 atoms): 311 s on 16 vCPUs (Intel Xeon)."]}